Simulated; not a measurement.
{"formula": "CoPd2Pt", "space_group": "P4/mmm", "property": "optical response and colour of a metal", "method": {"name": "r²SCAN", "program": "dft", "known_error": "In our tests on 21 metals, its reflectance near 633 nm missed the measured one by 4 percentage points in the median, but by 19 to 28 in copper, TiN and AuAl₂, and in an earlier test by 38 in VN."}, "notes": ["The spectrum is that of independent particles, without local fields or spin–orbit coupling. The free electrons' damping isn't calculated, but taken as 0.1 eV. The transitions between bands are smeared by 0.1 eV, and their lifetimes, which would smooth peaks and dips, are left out.", "A reflectance is a flat surface's at normal incidence, and the colour is that of its mirror reflection in daylight. They and ε are means over polarisations. The film is free-standing and has that mean ε, and the sunlight is AM1.5G. The sphere is far smaller than the wavelength, and a value for a range is a mean over photon energy.", "These are the figures of the magnetic order that is given, and can change much with that order. The plasma energy and colour can be far off if the moments are false.", "The lowest plasmon is taken as the first energy at which ε₁ rises through zero with an ε₂ under 2, or under 5 if that zero is sharp. The strongest peak of energy loss can lie far higher. Over 8 eV ε₁ often grazes zero, so the plasmon can be many eV wide, and another zero could have counted. Its energy hasn't been tested against measurement.", "The remaining notes are on the crystal's structure and ground state.", "r²SCAN puts the magnetic metals Cr, Fe and Co too low in energy beside many of their compounds, so one that has been made can seem unstable, most of all where that element is among its competing phases.", "r²SCAN can give a metal moments that are too large, or that the real one lacks, and can choose the wrong order."], "caution": "The crystal's structure or ground state is in some doubt; see the notes after the results.", "values": {"unscreened_plasma_energy_of_free_electrons_eV": 6.64, "least_unscreened_plasma_energy_over_polarisations_eV": 5.4, "polarisation_of_plasmon_and_onset": "across c", "lowest_plasmon_eV": 23.75, "interband_onset_eV": null, "reflectance_percent": {"450 nm": 66, "550 nm": 70, "633 nm": 72, "650 nm": 72}, "permittivity_at_633_nm": {"ε1": -17, "ε2": 23}, "interband_ε2": {"0.5 eV": 80, "0.75 eV": 63, "1 eV": 53, "1.25 eV": 41, "1.5 eV": 30, "2 eV": 22, "3 eV": 12, "5 eV": 4.8}, "plasmonic_quality_−ε1/ε2_at_633_nm": 0.75, "colour_CIELAB": {"L*": 87, "a*": 1, "b*": 4, "C*": 4}, "sunlight_absorbed_by_an_opaque_piece_percent": 26, "daylight_through_a_10_nm_film_percent": 20, "width_of_hyperbolic_range_eV": 0.0, "absorption_of_a_small_sphere_in_water_um2_per_um3": {"400 to 700 nm": 13, "700 to 1350 nm": 2.8}, "mean_interband_ε2_from_800_to_2500_nm": 51}, "structure": {"cell": {"a": 2.708, "c": 7.695}, "sites": [["Co", "1a", 0, 0, 0], ["Pd", "2h", 0.5, 0.5, 0.2307], ["Pt", "1b", 0, 0, 0.5]], "relaxed_in": "r²SCAN", "starting_structure": "a calculated one from the Alexandria database"}, "ground_state": {"method": "r²SCAN", "program": "dft", "energy_above_hull_meV_per_atom": 58, "magnetic_order": "ferromagnetic"}, "notes_on_the_results": {"notes": ["The free electrons' plasma energy is 6.64 eV (7.2 across c and 5.4 along c). The plasmon is given for light polarised across c, where the crystal conducts best. That polarisation's ε₁ first rises through zero at 7.96 eV, but with an ε₂ of 2.5 that is too damped to count as a plasmon. With such a loss a zero counts only if its width is under a fifth of its energy, and this one's width is 5.43 eV. The lowest zero that is sharp, or has little loss, is the plasmon at 23.75 eV.", "For light polarised across c, the ε₂ of the transitions between bands is already over 1 at 0.3 eV, the lowest energy that is looked at, so no onset is given. A clear window, in which it stays under 1 just above the plasmon, is looked for only where the plasmon lies under 5 eV.", "At 633 nm, depending on the polarisation, it reflects 73% across c and 70% along c, a contrast of 3 points.", "The absorption of a small sphere of it in water has no strong, clear peak between 0.5 and 5 eV, but rises to 109 μm² per μm³ by 5 eV. The sphere's plasmon needs ε₁ near −3.5 and a small ε₂.", "From 7.83 eV to 7.95 eV, ε₁ is negative for one polarisation and positive for another. But to count as hyperbolic it has to be larger in size than ε₂ in both, and no such range is 0.05 eV wide. Within that stretch it comes nearest at 7.89 eV, where ε is −0.06 + 2.6i across c and 0.06 + 2.6i along c.", "The remaining notes are on the crystal's structure and ground state.", "Another structure of this formula, one from Alexandria in space group P4mm, lies 53 meV per atom below the crystal."]}, "run_times": {"this_property": ["r²SCAN single point with independent-particle optics (4 atoms, 4,624 k-points, 2,312-point k-mesh for the optics, 78 bands, k·p interpolation between the k-points, spin-polarised): 5.0 min on 4 vCPUs (Intel Xeon)."]}}